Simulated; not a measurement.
{"formula": "CuSeS", "space_group": "P2/m", "property": "Bader charges", "method": {"name": "r²SCAN, with Bader's analysis of the density", "program": "our DFT code", "known_error": "In our tests on over 100 crystals, our DFT code's and VASP's mean charges of an element differed by 0.01 e in the median, and by about 0.3 e at most, in perchlorates, where our DFT code's match a calculation with all the electrons."}, "notes": ["Sites are numbered by element in the order of the structure's list, and are given only where an element's atoms differ by 0.05 e or more.", "A Bader charge is not an oxidation state: in a salt it's usually smaller, and in an alloy it also counts how the atoms share the space.", "Our own script averages the atoms' charges, and gives any maximum of the density on a bond between two like atoms of a non-metal or metalloid to those atoms.", "Electrons between the atoms, as in an electride, count as an atom's unless the density has a maximum there."], "values": {"mean_charges_e": {"Cu": 0.6, "Se": -0.23, "S": -0.36}, "charges_of_unlike_sites_e": {"Cu1": 0.63, "Cu2": 0.57}, "mean_basin_volumes_Å3": {"Cu": 11.7, "Se": 22.2, "S": 20.3}}, "structure": {"cell": {"a": 4.843, "b": 3.679, "c": 6.088, "beta": 90.13}, "sites": [["Cu", "1a", 0, 0, 0], ["Cu", "1h", 0.5, 0.5, 0.5], ["Se", "2m", 0.1879, 0, 0.383], ["S", "2n", 0.3289, 0.5, 0.9013]], "relaxed_in": "r²SCAN", "starting_structure": "a calculated one from the Open Quantum Materials Database"}, "ground_state": {"method": "r²SCAN", "program": "our DFT code", "energy_above_hull_meV_per_atom": 56, "magnetic_order": "none"}, "run_times": {"this_property": ["Our DFT code, r²SCAN single point with Bader charges (6 atoms, 800 k-points): 46 s on 4 vCPUs (Intel Xeon)."]}}